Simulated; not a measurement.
{"step": "cyclo[C(CH3)(SiH3)CHCHCHCH]* → cyclo[C(CH3)(SiH2)CHCHCHCH]* + H*", "face": "PtSi(011)", "about": "Part of a network of reactions for the thermal atomic layer deposition of PtSi on itself. The slab was cut from the crystal at rev-vdW-DF2's lattice (a = 5.657, b = 3.626, c = 5.967 Å), and is 8.2 Å thick, with its lowest 50% of atoms held and Si outermost. In rev-vdW-DF2 it had the lowest surface energy of 37 endings of 9 low-index faces that aren't polar, each in its smallest cell, at chemical potentials midway between those of the film's equilibria with its two neighbouring solids. In rev-vdW-DF2's tests of this slab with Cl, CO and an adatom, a finer k-mesh than the energies' moved an energy of adsorption by up to 0.02 eV (1.4%), and more held layers by 0.11 eV (9.7%), where the percentages are of those energies' mean size.", "method": "Plane-wave PAW DFT in our DFT code. rev-vdW-DF2 made the structures and vibrations, from starts that learned potentials proposed, and r²SCAN+rVV10, optB88-vdW and RPBE are single points on those structures. optB88-vdW is close kin to rev-vdW-DF2, so their agreement shows little, and RPBE has no dispersion, so it binds large fragments too weakly. A star marks what is adsorbed. Each fragment is alone in its cell on a clean face, where a film that grows is crowded and rough. Energies are electronic, with no zero-point energy unless they say so. The slab is Pt48Si48, with its lowest 48 atoms held, in a cell of 1.58 nm² by 25 Å, with a dipole correction. Its k-mesh is 2×2 shifted for structures and 2×2 shifted for energies, which are extrapolated from a Gaussian smearing of 0.2 eV. Each energy had a search for lower electronic states. rev-vdW-DF2's also tested for a magnet, and the other methods have spin only where it found one. Wavenumbers are with the slab held still, so by the reduced mass the stretch of a bond to one of its atoms is too low, by up to about half where that atom is much the lighter. Reactants and products are each at their lowest found, and apart, from runs that aren't among those timed here. For a metal complex that any cycle doses, a whole silane, H2, O2, O3 and N2O, that is only among the forms in which it lands from the gas. Free molecules and solids were relaxed in rev-vdW-DF2 too, in cells and meshes of their own, and each method has one cutoff for them and the slab. Atoms count as bonded within 1.22 times the sum of their covalent radii plus 0.1 Å, and hollows of different stacking aren't told apart.", "search": "The learned potential PET-MAD began 18 scans and 40 guesses with the bonds half made, and refined the lowest, which it also tried at 24 other places. Another learned potential climbed from 32 copies of the lowest tops. DFT tried 2 of the lowest paths, and a lower one may exist. Moves between sites and conformers are taken to be faster than the step. One calculator jumped between all these structures, which is the likely cause of any warning on its trajectory's energy.", "known_errors": ["Against 15 barriers of small molecules on Ru, Rh, Ir and NiAl, derived from measurements (three are those of functionals that match molecular beams, one of them RPBE), the mean absolute error was 0.41 eV (46% of the mean size) in rev-vdW-DF2, 0.50 (55%) in r²SCAN+rVV10, 0.35 (39%) in optB88-vdW and 0.16 (18%) in RPBE. On average rev-vdW-DF2 put the 7 from the gas 0.56 eV (77%) too low, the 5 splittings on the surface 0.29 eV (31%) too low and the 3 recombinations 0.28 eV (22%) too high. In rev-vdW-DF2, 29 differences between them of over 0.2 eV (0.87 on average) were 58% off, and 86% had the right sign. So rev-vdW-DF2 missed our pass mark (0.2 eV and 25%, with differences under 50% off and 85% right in sign). RPBE met it. Trends between faces are barely tested. No measured case had a halogen, a precursor or a large ligand, or was on Mo or a silicide.", "A random 162 steps were searched again on PET-MAD alone, about three times as hard and from another seed. In rev-vdW-DF2 its top was over 0.1 eV lower (about 14% of a typical barrier) in 24, and that much higher in 11. Only 10 of the lower ones were converged saddles that lead to the products, and those were at most 0.5 eV lower.", "As a test of the program alone, VASP made r²SCAN+rVV10 single points on the same structures for 1099 steps of smaller fragments without spin. Its barriers differed from our DFT code's by a mean 0.004 eV (0.6% of their mean size), and by at most 0.03."], "outcome": "The top is a saddle that was converged on DFT's forces, with a negative curvature along its mode. DFT relaxations from its two sides gave the structures before and after it. Those could stop at 0.05 eV/Å, so either may be a shelf and no true minimum.", "top_above_the_reactants_eV": {"rev-vdW-DF2": 0.29, "r²SCAN+rVV10": 0.34, "optB88-vdW": 0.37, "RPBE": 0.42, "range": "0.13 eV, 37% of their mean size (0.08 eV without RPBE)"}, "top_above_the_free_molecule_eV": {"rev-vdW-DF2": -1.52, "r²SCAN+rVV10": -1.85, "optB88-vdW": -1.43, "RPBE": -0.02, "range": "1.83 eV, 152% of their mean size (0.42 eV without RPBE)", "signs": "too near zero to tell"}, "reaction_energy_eV": {"rev-vdW-DF2": -1.21, "r²SCAN+rVV10": -1.35, "optB88-vdW": -1.17, "RPBE": -1.15, "range": "0.20 eV, 16% of their mean size (0.18 eV without RPBE)", "signs": "agree"}, "rates": {"about": "By transition-state theory, at kT/h over the highest in free energy of the top and the two sides, with no tunnelling, diffusion or count of equivalent paths. Where two fragments meet, a constant is per site, and is to be multiplied by both coverages. The adsorbate's atoms vibrate harmonically on a rigid slab, with imaginary modes and those under 50 cm⁻¹ raised to that, which understates the entropy of what is loosely bound.", "°C": [200, 300, 400], "forward": {"rev-vdW-DF2_zero_point_change_to_the_top_eV": -0.04, "rev-vdW-DF2_prefactor_over_the_top_at_300_°C_per_s": "7.8e+11", "log10_rate_constant_per_s": {"rev-vdW-DF2": [9.2, 9.7, 10.0], "r²SCAN+rVV10": [8.7, 9.2, 9.6], "optB88-vdW": [8.4, 9.0, 9.4], "RPBE": [7.8, 8.5, 9.0], "range": [1.4, 1.2, 1.0], "range_without_RPBE": [0.8, 0.7, 0.6]}}, "backward": {"rev-vdW-DF2_zero_point_change_to_the_top_eV": -0.03, "rev-vdW-DF2_prefactor_over_the_top_at_300_°C_per_s": "5.6e+12", "log10_rate_constant_per_s": {"rev-vdW-DF2": [-2.9, -0.1, 1.8], "r²SCAN+rVV10": [-4.9, -1.8, 0.4], "optB88-vdW": [-3.3, -0.5, 1.5], "RPBE": [-3.6, -0.7, 1.3], "range": [2.0, 1.7, 1.4], "range_without_RPBE": [2.0, 1.7, 1.4]}}, "from_the_gas": {"about": "Of an ideal gas that is trapped at every collision, and then either leaves or takes this step, on 15 sites a nm².", "collisions_per_site_and_s_at_10_Pa": [7700.0, 7000.0, 6400.0], "log10_chance_per_collision": {"rev-vdW-DF2": [0.0, 0.0, 0.0], "r²SCAN+rVV10": [0.0, 0.0, 0.0], "optB88-vdW": [0.0, 0.0, 0.0], "RPBE": [-6.7, -6.7, -6.7], "range": [6.7, 6.7, 6.7], "range_without_RPBE": [0.0, 0.0, 0.0]}}}, "in_rev-vdW-DF2": {"apart": {"cyclo[C(CH3)(SiH3)CHCHCHCH]*": "C to 1 Si (×2)", "cyclo[C(CH3)(SiH2)CHCHCHCH]*": "Si to 1 Pt; C to 1 Si (×2)", "H*": "H to 1 Si"}, "along_the_path": {"before": {"eV_against_the_top_on_the_structures_mesh": -0.13, "parting_Si6–H8_Å": 1.54, "bonded": "H to 1 Pt; C to 1 Si (×2)"}, "top": {"eV_against_the_top_on_the_structures_mesh": 0.0, "parting_Si6–H8_Å": 1.78, "bonded": "Si to 1 Pt; H to 1 Pt; C to 1 Si (×2)"}, "after": {"eV_against_the_top_on_the_structures_mesh": -0.11, "parting_Si6–H8_Å": 2.34, "bonded": "Si to 1 Pt; H to 2 Pt; C to 1 Si (×2)"}}, "at_the_top": {"bonds_to_the_slab_Å": {"Si6–Pt(s)": [2.53], "H8–Pt(s)": [1.68], "C10–Si(s)": [1.98], "C16–Si(s)": [1.98]}, "own_bonds_Å": {"C1–C5": 1.54, "C5–Si6": 1.89, "Si6–H7": 1.5, "Si6–H8": 1.78, "Si6–H9": 1.49, "C5–C10": 1.56, "C10–C12": 1.5, "C12–C14": 1.35, "C5–C16": 1.58, "C14–C16": 1.5}, "bader_charge_e": -0.79, "bader_charges_e": {"C1": 0.02, "C5": -0.62, "Si6": 2.4, "C10": -0.57, "C12": -0.04, "C14": -0.05, "C16": -0.57}, "work_function_eV": {"clean": 5.07, "with_it": 4.47}, "d_band_centre_of_the_bonded_atoms_when_clean_eV": -3.52, "largest_move_of_a_slab_atom_Å": 0.2, "wavenumbers_cm-1": "85i 100 107 124 168 212 246 260 301 319 382 392 433 486 609 621 649 704 739 754 768 841 857 889 908 910 954 959 994 1033 1054 1089 1102 1121 1181 1220 1299 1353 1435 1447 1542 1685 2114 2148 2926 2958 2959 2990 3001 3085 3103", "structure_Å": "C1 0.00 0.00 3.93; H2 0.93 -0.36 4.41; H3 -0.20 1.02 4.30; H4 -0.83 -0.65 4.25; C5 0.14 -0.01 2.39; Si6 -1.38 0.79 1.62; H7 -2.67 0.34 2.25; H8 -1.87 -0.37 0.37; H9 -1.30 2.28 1.76; C10 1.37 0.85 1.96; H11 1.51 1.74 2.59; C12 2.49 -0.15 2.04; H13 3.55 0.13 2.03; C14 2.03 -1.42 2.03; H15 2.65 -2.31 2.03; C16 0.53 -1.46 1.92; H17 0.05 -2.24 2.55; Pt(s) -0.83 0.25 -0.79; Si(s) 1.30 1.38 0.06; Si(s) 0.18 -1.87 0.02"}}, "notes": ["cyclo[C(CH3)(SiH3)CHCHCHCH]* is taken as it lands from the gas, with no full bond from its Si to the slab. A form with one may be much lower, and may be the one in which it lands on another face."], "run_times": ["a search for a fragment's poses with the learned potential PET-MAD (113 atoms): 1,991 s on 16 vCPUs (Intel Xeon).", "a search for a step's saddles with the learned potential PET-MAD (113 atoms): 1,796 s on 16 vCPUs (Intel Xeon).", "rev-vdW-DF2 search for a saddle and its ends in our DFT code, with the learned potential PET-MAD choosing the steps (113 atoms): 869 s on 16 vCPUs (AMD EPYC).", "rev-vdW-DF2 relaxation of a slab in our DFT code (96 atoms): 43 s on 16 vCPUs (AMD EPYC).", "rev-vdW-DF2 single point on a slab in our DFT code, with a search for lower electronic states, 3 runs (96 to 113 atoms): 25 to 827 s each on 16 vCPUs (AMD EPYC).", "r²SCAN+rVV10 single point on a slab in our DFT code, with a search for lower electronic states, 2 runs (96 to 113 atoms): 137 to 246 s each on 16 vCPUs (AMD EPYC).", "optB88-vdW single point on a slab in our DFT code, with a search for lower electronic states, 2 runs (96 to 113 atoms): 42 to 87 s each on 16 vCPUs (AMD EPYC, Intel Xeon).", "RPBE single point on a slab in our DFT code, with a search for lower electronic states, 2 runs (96 to 113 atoms): 25 to 41 s each on 16 vCPUs (AMD EPYC).", "searches for saddles and their ends with a learned potential, and not DFT (113 atoms): 8 s on one shared H100.", "rev-vdW-DF2 force constants of an adsorbate by finite differences in our DFT code, 3 runs (113 atoms): 673 to 973 s each on 16 vCPUs (AMD EPYC, Intel Xeon)."]}